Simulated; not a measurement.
{"formula": "SrMoO4", "space_group": "I4_1/a", "property": "sound speeds, the Debye temperature, and rough estimates of the thermal conductivity", "method": {"name": "Christoffel's equation for sound, starting from the crystal as relaxed in r²SCAN", "program": "dft", "run_in": "r²SCAN", "by_quantity": ["Debye temperature, longitudinal speed of sound, transverse speed of sound: r²SCAN, from the elastic constants"], "in_general": "The elastic constants, from strained cells in the ground state's own method, give the speeds and the Debye temperature. Cahill's model gives the conductivity of a glass, and Slack's formula a rough one for the crystal, with no scattering calculated and the anharmonicity guessed from Poisson's ratio. In our test on 51 measured crystals, with r²SCAN's elastic constants, Slack's was typically off by a factor of 2.6, either way. The ground state's own program gives the stresses. Our own scripts fit the elastic constants to them, and apply the published formulas."}, "structure": {"origin_choice": 2, "cell": {"a": 5.411, "c": 11.987}, "sites": [["Sr", "4a", 0, 0.25, 0.125], ["Mo", "4b", 0, 0.25, 0.625], ["O", "16f", 0.138, 0.0137, 0.7065]], "relaxed_in": "r²SCAN", "starting_structure": "a measured one from the Crystallography Open Database"}, "values": {"longitudinal_sound_speed_of_a_polycrystal_in_km/s": 5.08, "shear_sound_speed_of_a_polycrystal_in_km/s": 2.76, "Debye_mean_of_the_sound_speeds_in_km/s": 3.06, "highest_sound_speed_in_any_direction_in_km/s": 5.59, "lowest_sound_speed_in_any_direction_in_km/s": 2.23, "acoustic_impedance_of_a_polycrystal_in_MRayl": 23.8, "Debye_temperature_from_the_elastic_constants_in_K": 373, "least_lattice_thermal_conductivity_at_300_K_by_Cahill's_model_in_W/(m_K)": 0.89, "lattice_thermal_conductivity_at_300_K_by_Slack's_formula_in_W/(m_K)": 3.5}, "notes_on_the_results": {"notes": ["Sound, from the elastic constants by the DFT code's r²SCAN: in a polycrystal 5.08 km/s lengthwise and 2.76 in shear, from a bulk modulus of 73.4 GPa, a shear modulus of 35.7 GPa and a density of 4.69 g/cm³. Its acoustic impedance is 23.8 MRayl.", "The three waves' speeds in km/s are 5.19, 3.06 and 2.77 along a; 4.80, 2.77 and 2.77 along c. Over all directions they range from 2.23 to 5.59.", "Debye temperature: 373 K, from a mean speed of 3.06 km/s, which is over the single crystal's directions and weights the slowest waves most.", "Cahill's model gives 0.89 W/(m K) at 300 K for the conductivity that its lattice would have as a glass, which is roughly the least that it could have.", "Slack's formula gives 3.5 W/(m K) at 300 K, for 12 atoms in the primitive cell and a Grüneisen parameter of 1.72, which is only guessed from Poisson's ratio, 0.29. No scattering of phonons was calculated."]}, "run_times": {"this_calculation": ["r²SCAN relaxation in a fixed cell for the elastic constants, 5 runs (12 atoms, 128 k-points): from 17 s (7 steps) to 24 s (6 steps) on 16 vCPUs (AMD EPYC), summing to 1.7 min."]}}